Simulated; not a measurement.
{"formula": "SrCaYBiO6", "space_group": "P-1", "property": "Seebeck coefficient against doping and temperature", "of": {"carriers": "holes"}, "method": {"name": "Boltzmann equation at a constant relaxation time, on r²SCAN's bands with spin–orbit coupling", "program": "The DFT code and BoltzTraP2 26.3.1", "known_error": "In our only tests with gaps over 1 eV in r²SCAN, on three oxides and TiCoSb, whose gaps reach 2.2 eV, it fell short of all 14 measured coefficients, typically by a third. Our checks add no k-points between the lines that a note describes, so a value can occasionally be off by several times what they show, above all where many bands cross near an edge, as in a supercell."}, "notes": ["Each mass is that of one parabolic band with as many holes and the same conductivity or Seebeck coefficient.", "The values without an axis are for grains of all orientations side by side. In so low a symmetry the axes are the conductivity's principal ones, which are found anew at each doping and temperature.", "While one sign of carrier conducts, the coefficient depends on how the relaxation time changes with energy, and not on its length. The second set of values has scattering in proportion to the density of states, which in doped crystals missed measurements by more, nearly always falling short, and sometimes had the wrong sign.", "Doping only moves the Fermi level in the static crystal's bands, which is crude at 10²¹ per cm³. Phonon drag and polarons are left out, and whether the crystal can be so doped or so heated isn't calculated.", "The remaining notes are on the crystal's structure and ground state.", "The gap in r²SCAN is typically 20 to 30% too narrow, by our tests."], "caution": "Some of these results are doubtful; see the notes after them.", "structure": {"cell": {"a": 5.788, "b": 5.964, "c": 8.309, "alpha": 90.01, "beta": 89.86, "gamma": 89.89}, "sites": [["Sr", "2i", 0.0106, 0.5501, 0.2491], ["Ca", "2i", 0.4864, 0.0485, 0.2502], ["Y", "1a", 0, 0, 0], ["Y", "1h", 0.5, 0.5, 0.5], ["Bi", "1b", 0, 0, 0.5], ["Bi", "1e", 0.5, 0.5, 0], ["O", "2i", 0.1164, 0.0294, 0.7406], ["O", "2i", 0.1903, 0.2895, 0.4474], ["O", "2i", 0.2052, 0.3071, 0.045], ["O", "2i", 0.294, 0.8091, 0.4384], ["O", "2i", 0.3154, 0.7948, 0.063], ["O", "2i", 0.4062, 0.5585, 0.7589]], "relaxed_in": "r²SCAN", "starting_structure": "a calculated one from the Materials Project"}, "values": {"net_doping_per_cm3": [1e+18, 1e+19, 1e+20, 1e+21], "seebeck_coefficient_microvolt_per_K": {"300 K": [739, 541, 344, 161], "600 K": [830, 632, 434, 240], "900 K": [881, 683, 485, 289]}, "seebeck_coefficient_with_scattering_by_density_of_states_microvolt_per_K": {"300 K": [667, 469, 274, 98], "600 K": [770, 571, 374, 182], "900 K": [829, 631, 433, 238]}, "seebeck_coefficient_by_axis_microvolt_per_K": {"best conducting": {"300 K": [721, 523, 326, 139], "600 K": [810, 612, 414, 222], "900 K": [868, 669, 471, 278]}, "second": {"300 K": [749, 550, 354, 173], "600 K": [837, 639, 441, 244], "900 K": [878, 680, 482, 283]}, "third": {"300 K": [807, 609, 411, 216], "600 K": [873, 674, 476, 278], "900 K": [919, 721, 522, 325]}}, "conductivity_over_relaxation_time_1e18_per_ohm_m_s": {"300 K": [0.0068, 0.068, 0.67, 5.7], "600 K": [0.0041, 0.041, 0.41, 3.8], "900 K": [0.003, 0.03, 0.3, 2.9]}, "conductivity_over_relaxation_time_by_axis_1e18_per_ohm_m_s": {"best conducting": {"300 K": [0.011, 0.11, 1.1, 8.7], "600 K": [0.0058, 0.058, 0.57, 5.2], "900 K": [0.0039, 0.039, 0.39, 3.7]}, "second": {"300 K": [0.0071, 0.071, 0.7, 6.2], "600 K": [0.0047, 0.047, 0.47, 4.4], "900 K": [0.0035, 0.035, 0.35, 3.3]}, "third": {"300 K": [0.002, 0.02, 0.2, 2.2], "600 K": [0.0019, 0.019, 0.19, 1.9], "900 K": [0.0017, 0.017, 0.17, 1.7]}}, "fermi_level_below_the_valence_band_top_eV": {"300 K": [-0.16, -0.1, -0.04, 0.03], "600 K": [-0.39, -0.27, -0.15, -0.02], "900 K": [-0.64, -0.46, -0.28, -0.1]}, "conductivity_mass_in_electron_masses": {"300 K": [4.2, 4.2, 4.2, 4.9], "600 K": [6.8, 6.8, 6.9, 7.4], "900 K": [9.3, 9.3, 9.4, 9.8]}, "seebeck_mass_in_electron_masses": {"300 K": [6.7, 6.7, 6.7, 6.8], "600 K": [6.8, 6.8, 6.8, 6.7], "900 K": [6.7, 6.7, 6.7, 6.7]}, "highest_power_factor_over_relaxation_time_1e10_W_per_m_K2_s": {"300 K": 15, "600 K": 22, "900 K": 24}, "doping_at_that_power_factor_per_cm3": {"300 K": 9e+20, "600 K": 1e+21, "900 K": 1e+21}, "seebeck_coefficient_at_that_power_factor_microvolt_per_K": {"300 K": 170, "600 K": 240, "900 K": 289}, "gap_of_these_bands_eV": 2.79}, "ground_state": {"method": "r²SCAN", "program": "dft", "energy_above_hull_meV_per_atom": 3, "magnetic_order": "none"}, "notes_on_the_results": {"notes": ["The bands have a gap of 2.79 eV, against a gap of 2.75 eV without spin–orbit coupling.", "Within 0.3 eV of their top, the valence bands have maxima at the zone-boundary point k = (0, 0.5, −0.5) (one valley), at the zone-boundary point k = (0, 0.5, −0.5) (one valley, 0.04 eV lower), at the zone-boundary point k = (0.5, 0, 0.5) (one valley, 0.06 eV lower), at the zone-boundary point k = (0.5, 0, 0.5) (one valley, 0.10 eV lower) and further off at other points. Here k is in the reciprocal axes of the conventional cell. Valleys with a barrier of under 15 meV between them count as one. Where two bands cross, the interpolation can make the crossing look like a valley.", "The sums count the calculated bands' states within 1.2 eV of the band edges, with BoltzTraP2's limit on the Fermi function's argument (fd._FD_XMAX) set to 60. For the second set, our script finds the mean squared velocity at each energy in bins of 0.005 meV, on up to eight randomly shifted k-meshes.", "BoltzTraP2 interpolated the bands from 1,844 k-points that symmetry leaves distinct, and misses further points near the edges by about 1 meV. The crystal's lattice planes lie up to 8.3 Å apart, so each k-point near a band edge was put on a line of 16 across the zone, at right angles to those planes. As a check, the sums were repeated with lines of half as many, and with a Fourier series that is smoother from one line to the next, each time with other random shifts. That changes the given tables of Seebeck coefficients and conductivities by 3% or less, with a coefficient's size taken as at least 86 μV/K and at most 500.", "The highest power factor is sought among the dopings of 10¹⁷ to 10²¹ per cm³ that give the coefficient the carriers' own sign, and leave the Fermi level within 0.5 eV of the gap. At 600 and 900 K it is still rising at one of those limits.", "The remaining notes are on the crystal's structure and ground state.", "Learned potentials relaxed some other structures of this formula and put them higher, and DFT didn't calculate them, so one may still be lower."]}, "run_times": {"this_property": ["r²SCAN+SOC single point with band energies, 10 runs (20 atoms, 36 k-points): from 48 s (bands at 71 k-points) to 5.3 min (bands at 223 k-points) on 16 vCPUs, summing to 21 min.", "r²SCAN+SOC single point with band energies (20 atoms, 36 k-points, bands at 7 k-points): 57 s on 4 vCPUs (Intel Xeon Platinum 8488C).", "BoltzTraP2, band interpolation and Boltzmann transport, 3 runs (20 atoms, 22 bands): from 25 s (924 irreducible k-points) to 50 s (1,844 irreducible k-points) on 4 vCPUs (AMD EPYC), summing to 1.7 min.", "BoltzTraP2, band interpolation and search for valleys (20 atoms, 22 bands, 286 irreducible k-points): 6 s on 4 vCPUs (Intel Xeon).", "Together these used 5.8 vCPU-hours."]}}